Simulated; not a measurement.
{"formula": "BaFeF6", "space_group": "R-3m", "property": "electric field gradients and quadrupole couplings", "method": {"name": "r²SCAN+U (U = 2.5 eV on Fe)", "program": "dft", "known_error": "In our tests on 74 crystals, none a known magnet or with a U, 83 quadrupole couplings lay typically 10% from the measured ones, but small ones can be far off, and in four salts with nearly degenerate d orbitals Fe's Mössbauer splittings were mostly 1.6 to 3 times too large."}, "notes": ["The gradients are for atoms at rest. Vzz is the tensor's principal value of largest size. A coupling is the size of eQVzz/h, for the isotope's tabulated quadrupole moment Q (Stone, IAEA, INDC(NDS)-0833, 2021).", "The gradients are those of the magnetic state, whose order, uneven filling of the orbitals or slight distortion can give a site a gradient or an asymmetry that the structure's symmetry forbids. Where it makes a site's atoms differ, the largest is given. An NQR line leaves out the hyperfine field of that order, which would split it.", "The remaining notes are on the crystal's structure and ground state.", "r²SCAN+U can choose the wrong magnetic order, or give one to a crystal that really has none."], "caution": "Some of these results are doubtful; see the notes after them.", "values": {"sites": {"Ba": {"Vzz_1e21_V_per_m2": 0.87, "asymmetry": 0.0, "Vzz_axis": "along c", "isotope": "137Ba", "quadrupole_coupling_size_MHz": 4.96, "highest_NQR_line_MHz": 2.48}, "Fe": {"Vzz_1e21_V_per_m2": -1.11, "asymmetry": 0.0}, "F": {"Vzz_1e21_V_per_m2": 13.9, "asymmetry": 0.24}}}, "structure": {"cell": {"a": 7.398, "c": 7.068}, "sites": [["Ba", "3a", 0, 0, 0], ["Fe", "3b", 0, 0, 0.5], ["F", "18h", 0.1151, 0.8849, 0.6582]], "relaxed_in": "r²SCAN+U (U = 2.5 eV on Fe)", "starting_structure": "a calculated one, made by putting other elements into a structure from the Materials Project or the Crystallography Open Database and relaxing it with the learned potential PET-OMat"}, "ground_state": {"method": "r²SCAN+U", "program": "dft", "energy_above_hull_meV_per_atom": 15, "magnetic_order": "ferromagnetic", "kind_of_order_is_decided_in_this_method": false}, "notes_on_the_results": {"notes": ["At Fe and F, a coarser mesh of k-points may change the gradient by up to a quarter, or by 0.04 × 10²¹ V/m² where it is small.", "The remaining notes are on the crystal's structure and ground state.", "The crystal lies 15 meV per atom above another structure of this formula, one built by analogy with a form of BaNiF₆, in space group C2/m, which starts out like this one and relaxes to a lower minimum.", "The Fe ions lie on a symmetry axis and, by a rough count from the net moment, may have their d level partly filled. Uniform strains that split it led to no clearly lower state, but no run started from a Jahn–Teller distortion that alternates from ion to ion. So r²SCAN+U could have missed a gap that needs such a distortion, or an order of the orbitals or charges.", "The electrons with a U may settle in several states, and this is the lowest that a search found in this cell.", "The crystal comes out as a metal with its U, which suits insulators: a U favours moments, and an order of charges or orbitals that would open a gap can be missed."]}, "run_times": {"this_property": ["r²SCAN+U single point with electric field gradients, 2 runs (8 atoms, spin-polarised): 38 s (2,000 k-points) and 49 s (4,394 k-points) on 16 vCPUs (AMD EPYC)."]}}